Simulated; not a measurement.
{"formula": "Sc4Ag2ZnIn", "space_group": "R-3m", "property": "orbital make-up of the electronic states", "method": {"name": "r²SCAN, with Löwdin's projections of the states", "program": "our DFT code", "known_error": "In our tests on 61 crystals, our DFT code and VASP agreed within 0.05 eV on a centre and 1 point on a share nine times in ten, but another choice of orbitals often changes a share by 10 to 60% of itself, and typically moves a centre by 0.1 eV, or by 0.3 for an early metal's d and 0.7 for a metal's p."}, "notes": ["Our DFT code projects the states on free atoms' orbitals, made orthogonal by Löwdin's method, and our own script averages over energy, so counts and shares are approximate.", "A shell's centre is the mean energy of the middle 80% of its filled states, over all its element's atoms, and its marks are the means around their 10% and 90% points. Its count includes its share of the bonds, so a formally empty shell has one too.", "In our tests against measurement (in arXiv:1505.05245 and arXiv:2007.11150), r²SCAN put the d states of Zn and Cd 1.6 to 3.2 eV too high.", "Energies are from the Fermi level, and states are counted down to −12 eV, or −17 for Sc 3d, Zn 3d, In 5s and In 5p. A shell may have gaps between its marks, so its centre is a mean and needn't be a level. Weight in a distant band can pull a mark far out, and the centre too.", "Densities of states are of both spins, and are converged to about 5%, except beside narrow peaks and in dips. Those at the Fermi level are averaged over about 0.1 eV, so beside a steep edge they take in its tail.", "The rest of the states lies in shells that aren't named, such as most elements' outer s, or in no orbital, as between the atoms. Most metals' empty p shells aren't projected on, so their neighbours' counts and shares take in part of that weight.", "The d shell of Sc is wide enough to take in part of the neighbours' states, so its weight in the filled states and at the Fermi level can be too high.", "These states are calculated without spin–orbit coupling, which would split In 5p."], "structure": {"cell": {"a": 4.857, "c": 23.804}, "sites": [["Sc", "6c", 0, 0, 0.1201], ["Sc", "6c", 0, 0, 0.3706], ["Ag", "6c", 0, 0, 0.2485], ["Zn", "3a", 0, 0, 0], ["In", "3b", 0, 0, 0.5]], "relaxed_in": "r²SCAN", "starting_structure": "a calculated one from the Alexandria database"}, "values": {"filled_shells": {"Sc 3d": {"electrons_per_atom": 1.9, "centre_eV": -1.64, "lower_mark_eV": -5.0, "upper_mark_eV": -0.2}, "Ag 4d": {"electrons_per_atom": 9.7, "centre_eV": -5.27, "lower_mark_eV": -5.5, "upper_mark_eV": -4.7}, "Zn 3d": {"electrons_per_atom": 9.9, "centre_eV": -7.16, "lower_mark_eV": -7.2, "upper_mark_eV": -7.1}, "In 5s": {"electrons_per_atom": 1.3, "centre_eV": -5.98, "lower_mark_eV": -7.4, "upper_mark_eV": -3.0}, "In 5p": {"electrons_per_atom": 3.0, "centre_eV": -2.18, "lower_mark_eV": -4.9, "upper_mark_eV": -0.6}}, "states_at_the_fermi_level_per_eV_per_atom": 0.66, "mean_states_per_eV_per_atom_in_ranges_from_the_fermi_level": {"−1.5 to 0 eV": 0.65, "−0.3 to 0 eV": 0.69, "0 to 0.3 eV": 0.74, "0 to 1.5 eV": 1.01}, "shares_at_the_fermi_level_percent": {"Sc 3d": 71, "In 5p": 8, "Ag 4d": 3, "the rest": 18}, "states_at_the_fermi_level_per_eV_per_atom_of_its_element": {"Sc 3d": 0.94, "Ag 4d": 0.091, "Zn 3d": 0.013, "In 5s": 0.015, "In 5p": 0.4}}, "ground_state": {"method": "r²SCAN", "program": "our DFT code", "energy_above_hull_meV_per_atom": 17, "magnetic_order": "none"}, "notes_on_the_results": {"notes": ["Within 1.5 eV of the Fermi level the density of states, per eV and atom and averaged over about 0.1 eV, is highest (1.63) at +0.35 eV. It stays above half of that from +0.18 to +0.53 eV. Within 1.5 eV of the Fermi level it is lowest (0.31) at +0.70 eV."]}, "run_times": {"this_property": ["Our DFT code, r²SCAN single point with density of states (8 atoms, 9×9×9 k-mesh, 16×16×16 k-mesh for the density of states): 28 s on 16 vCPUs (AMD EPYC)."]}}